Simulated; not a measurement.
{"formula": "Hf3Ni", "space_group": "Cmcm", "property": "optical response and colour of a metal", "method": {"name": "r²SCAN", "program": "dft", "known_error": "In our tests on 21 metals, its reflectance near 633 nm missed the measured one by 4 percentage points in the median, but by 19 to 28 in copper, TiN and AuAl₂, and in an earlier test by 38 in VN."}, "notes": ["The spectrum is that of independent particles, without local fields or spin–orbit coupling. The free electrons' damping isn't calculated, but taken as 0.1 eV. The transitions between bands are smeared by 0.1 eV, and their lifetimes, which would smooth peaks and dips, are left out.", "A reflectance is a flat surface's at normal incidence, and the colour is that of its mirror reflection in daylight. They and ε are means over polarisations. The film is free-standing and has that mean ε, and the sunlight is AM1.5G. The sphere is far smaller than the wavelength, and a value for a range is a mean over photon energy.", "The lowest plasmon is taken as the first energy at which ε₁ rises through zero with an ε₂ under 2, or under 5 if that zero is sharp. The strongest peak of energy loss can lie far higher. Over 8 eV ε₁ often grazes zero, so the plasmon can be many eV wide, and another zero could have counted. Its energy hasn't been tested against measurement."], "values": {"unscreened_plasma_energy_of_free_electrons_eV": 2.62, "least_unscreened_plasma_energy_over_polarisations_eV": 2.22, "polarisation_of_plasmon_and_onset": "along a", "lowest_plasmon_eV": 16.63, "interband_onset_eV": null, "reflectance_percent": {"450 nm": 54, "550 nm": 52, "633 nm": 56, "650 nm": 58}, "permittivity_at_633_nm": {"ε1": -2.6, "ε2": 20}, "interband_ε2": {"0.5 eV": 67, "0.75 eV": 57, "1 eV": 43, "1.25 eV": 34, "1.5 eV": 30, "2 eV": 19, "3 eV": 16, "5 eV": 8.2}, "plasmonic_quality_−ε1/ε2_at_633_nm": 0.13, "colour_CIELAB": {"L*": 78, "a*": 2, "b*": -1, "C*": 2}, "sunlight_absorbed_by_an_opaque_piece_percent": 41, "daylight_through_a_10_nm_film_percent": 23, "width_of_hyperbolic_range_eV": 0.0, "absorption_of_a_small_sphere_in_water_um2_per_um3": {"400 to 700 nm": 14, "700 to 1350 nm": 4.3}, "mean_interband_ε2_from_800_to_2500_nm": 45}, "structure": {"cell": {"a": 3.198, "b": 10.781, "c": 8.895}, "sites": [["Hf", "4c", 0, 0.075, 0.25], ["Hf", "8f", 0, 0.3672, 0.0542], ["Ni", "4c", 0, 0.7703, 0.25]], "relaxed_in": "r²SCAN", "starting_structure": "a calculated one from the Alexandria database"}, "ground_state": {"method": "r²SCAN", "program": "dft", "energy_above_hull_meV_per_atom": 15, "magnetic_order": "none"}, "notes_on_the_results": {"notes": ["The free electrons' plasma energy is 2.62 eV (3.3 along a, 2.2 along b and 2.2 along c). The plasmon is given for light polarised along a, where the crystal conducts best. That polarisation's ε₁ first rises through zero at 0.54 eV, but with an ε₂ of 56 that is too damped to count as a plasmon. The lowest zero that is sharp, or has little loss, is the plasmon at 16.63 eV.", "For light polarised along a, the ε₂ of the transitions between bands is already over 1 at 0.3 eV, the lowest energy that is looked at, so no onset is given. A clear window, in which it stays under 1 just above the plasmon, is looked for only where the plasmon lies under 5 eV.", "At 633 nm, depending on the polarisation, it reflects 58% along a, 52% along b and 59% along c, a contrast of 7 points.", "The absorption of a small sphere of it in water has no strong, clear peak between 0.5 and 5 eV, but rises to 59 μm² per μm³ by 5 eV. The sphere's plasmon needs ε₁ near −3.5 and a small ε₂.", "From 0.79 eV to 1.67 eV, ε₁ is negative for one polarisation and positive for another, and that is the widest of several such stretches. But to count as hyperbolic it has to be larger in size than ε₂ in both, and no such range is 0.05 eV wide. Within that stretch it comes nearest at 1.24 eV, where ε is 7.1 + 30i along a, −6.0 + 33i along b and 1.6 + 40i along c."]}, "run_times": {"this_property": ["r²SCAN single point with independent-particle optics (8 atoms, 432 k-points, 216-point k-mesh for the optics, 183 bands, k·p interpolation between the k-points): 2.7 min on 4 vCPUs (AMD EPYC)."]}}